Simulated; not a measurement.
{"formula": "La2PtSn4", "space_group": "Amm2", "property": "optical response and colour of a metal", "method": {"name": "r²SCAN", "program": "dft", "known_error": "In our tests on 21 metals, its reflectance near 633 nm missed the measured one by 4 percentage points in the median, but by 19 to 28 in copper, TiN and AuAl₂, and in an earlier test by 38 in VN."}, "notes": ["The spectrum is that of independent particles, without local fields or spin–orbit coupling. The free electrons' damping isn't calculated, but taken as 0.1 eV. The transitions between bands are smeared by 0.1 eV, and their lifetimes, which would smooth peaks and dips, are left out.", "A reflectance is a flat surface's at normal incidence, and the colour is that of its mirror reflection in daylight. They and ε are means over polarisations. The film is free-standing and has that mean ε, and the sunlight is AM1.5G. The sphere is far smaller than the wavelength, and a value for a range is a mean over photon energy. The dip is the lowest clear local minimum from 390 to 750 nm, and its place is only rough.", "r²SCAN misplaces the f levels of La, so the transitions from or to them are unreliable.", "The lowest plasmon is taken as the first energy at which ε₁ rises through zero with an ε₂ under 2, or under 5 if that zero is sharp. The strongest peak of energy loss can lie far higher. Over 8 eV ε₁ often grazes zero, so the plasmon can be many eV wide, and another zero could have counted. Its energy hasn't been tested against measurement."], "values": {"unscreened_plasma_energy_of_free_electrons_eV": 3.62, "least_unscreened_plasma_energy_over_polarisations_eV": 2.8, "polarisation_of_plasmon_and_onset": "along a", "lowest_plasmon_eV": 12.79, "interband_onset_eV": null, "reflectance_percent": {"450 nm": 46, "550 nm": 51, "633 nm": 53, "650 nm": 53}, "permittivity_at_633_nm": {"ε1": 3.3, "ε2": 22}, "dip_in_reflectance": {"wavelength_nm": 450, "reflectance_percent": 46}, "interband_ε2": {"0.5 eV": 41, "0.75 eV": 24, "1 eV": 21, "1.25 eV": 19, "1.5 eV": 22, "2 eV": 22, "3 eV": 15, "5 eV": 9.2}, "colour_CIELAB": {"L*": 77, "a*": 1, "b*": 5, "C*": 5}, "sunlight_absorbed_by_an_opaque_piece_percent": 47, "daylight_through_a_10_nm_film_percent": 24, "width_of_hyperbolic_range_eV": 0.0, "absorption_of_a_small_sphere_in_water_um2_per_um3": {"400 to 700 nm": 14, "700 to 1350 nm": 5.6}, "mean_interband_ε2_from_800_to_2500_nm": 23}, "structure": {"cell": {"a": 4.553, "b": 4.551, "c": 18.544}, "sites": [["La", "2a", 0, 0, 0], ["La", "2b", 0.5, 0, 0.2153], ["Pt", "2a", 0, 0, 0.7903], ["Sn", "2a", 0, 0, 0.3683], ["Sn", "2a", 0, 0, 0.6496], ["Sn", "2b", 0.5, 0, 0.5535], ["Sn", "2b", 0.5, 0, 0.8675]], "relaxed_in": "r²SCAN", "starting_structure": "a guess, made by putting other elements into a structure that a learned potential had relaxed, and scaling its cell"}, "ground_state": {"method": "r²SCAN", "program": "dft", "energy_above_hull_meV_per_atom": 18, "magnetic_order": "none"}, "notes_on_the_results": {"notes": ["The free electrons' plasma energy is 3.62 eV (4.0 along a, 3.9 along b and 2.8 along c). The plasmon is given for light polarised along a, where the crystal conducts best. That polarisation's ε₁ first rises through zero at 0.78 eV, but with an ε₂ of 24 that is too damped to count as a plasmon. The lowest zero that is sharp, or has little loss, is the plasmon at 12.79 eV.", "For light polarised along a, the ε₂ of the transitions between bands is already over 1 at 0.3 eV, the lowest energy that is looked at, so no onset is given. A clear window, in which it stays under 1 just above the plasmon, is looked for only where the plasmon lies under 5 eV.", "At 633 nm, depending on the polarisation, it reflects 57% along a, 54% along b and 48% along c, a contrast of 8 points by the unrounded values.", "The absorption of a small sphere of it in water has no strong, clear peak between 0.5 and 5 eV, but rises to 57 μm² per μm³ by 5 eV. The sphere's plasmon needs ε₁ near −3.5 and a small ε₂.", "From 2.04 eV to 2.93 eV, ε₁ is negative for one polarisation and positive for another, and that is the widest of several such stretches. But to count as hyperbolic it has to be larger in size than ε₂ in both, and no such range is 0.05 eV wide. Within that stretch it comes nearest at 2.24 eV, where ε is −3.0 + 19i along a, 0.52 + 17i along b and 2.6 + 17i along c.", "The remaining notes are on the crystal's structure and ground state.", "The crystal lies 18 meV per atom above another structure of this formula, one built by analogy in space group Pnma."]}, "run_times": {"this_property": ["r²SCAN single point with independent-particle optics (7 atoms, 320 k-points, 160-point k-mesh for the optics, 131 bands, k·p interpolation between the k-points): 2.2 min on 4 vCPUs (AMD EPYC)."]}}